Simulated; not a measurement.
{"film": "amorphous InGaZnO₄ of low density (4.75 g/cm³)", "defect": "one H in an oxygen vacancy", "method": "Plane-wave PAW DFT in VASP 6.6.1, with the potentials In_d, Ga_d_GW, Zn, O and H, at 450 eV, in a periodic amorphous cell of about 72 metal atoms, made self-consistent at the one k-point (¼, ¼, ¼). Each run begins with a rough one in PBEsol, which in a charged cell gives a BRMIX warning, as it starts from neutral atoms. Every run is a single point at a structure that r²SCAN relaxed in our DFT code, in a cell that a learned potential had quenched. A defect's structure is a minimum from a search about one site. It needn't be the lowest there, nor its charge the stable one. The cell has one defect for about 100 O, and a uniform background cancels any charge. Its O are matched to the perfect film's by the least movement, which also names any vacant site, and a distance from the defect is from the nearest of that site and its H. r²SCAN and LAK are meta-GGAs, and HSE06 is a screened hybrid. A quadrupole coupling, as NMR sees it, is C_Q = eQV_zz/h, where V_zz is the largest principal value in size of the electric field gradient at the nucleus, with the atoms at rest and no spin. η is that tensor's asymmetry, from 0 to 1, and near 1 the sign of C_Q means little. Q is 2.85783 for ²H, −25.58 for ¹⁷O, 772 for ¹¹⁵In, 107 for ⁷¹Ga and 122 for ⁶⁷Zn, in mb (Pyykkö, Mol. Phys. 116, 1328, 2018), the last good to 8%. The cores are frozen, so their polarisation is left out. The atoms described are any H, any hydroxyl's O, the nearest metal to any H on metal and, where electrons are trapped, the nearby metal or pair of metals whose spheres gain most s electrons in r²SCAN. Beside an H, those must also match the metals that hold the electrons in our DFT code. If that leaves no O or no metal, the most changed one is added, which is that within 4 Å whose 1s level the defect moves most, up or down. In, Ga and Zn count as bonded to O within 2.65, 2.35 and 2.5 Å, and to H within 2.45, 2.2 and 2.25, and H to O within 1.3.", "film's_making": "The film is modelled by 8 cubic, periodic and stoichiometric cells of 168 atoms, with no surface and no hydrogen of their own. A learned potential cooled each from a melt, at 10 K/ps from 1,900 to 700 K, in a swollen box that it then released, which left it less dense, with wider voids. r²SCAN relaxed the cells to zero pressure, though a cube keeps a shear stress of about 1 GPa, and aged them: it put a vacancy (neutral, and +2) or a proton at each O, or a hydride beside each metal atom, relaxed, undid that and relaxed again, and kept any form that was over 0.04 eV lower with no O–O or metal–metal bond. A wider search can still find lower ones. A sputtered or ALD film isn't made so, and its structure may differ.", "known_errors": "Against PySCF's r²SCAN with all electrons in 11 small molecules, the gradients at In, Ga and Zn were on average 10 to 12% too small with the usual potentials, and 2 to 4% with semicore ones, which free the next s and p shells. With either they were about 4% too small at O, and 3% too large at H. In four cells of amorphous InGaZnO₄, semicore potentials raised In's by 10%, Ga's by 9% and Zn's by 4%. No value here is corrected for that. In five defects' cells with the usual potentials, a cutoff of 600 eV or four k-points moved an element's in r²SCAN by under 1% on average. No larger cell was tried, and no second code has repeated a film.", "lab_check": "Against seven measured couplings of Zn, Ga and O in crystalline oxides and hydroxides, r²SCAN's median miss was 20%, which misses our bar of 15%, LAK's 20% and HSE06's 18%. r²SCAN's were 20 to 26% too small at three Ga, 43% at the one Zn, and up to 17% too large at three O. With semicore potentials, which we tried afterwards, its median miss was 18%. We found none at In or H, or in a film.", "series": "Quadrupole couplings: single H atoms in oxygen vacancies in amorphous InGaZnO₄ of low density (4.75 g/cm³)", "cell": {"name": "cell 4, site 166", "atoms_with_no_defect": "In24 Ga24 Zn24 O96", "side_Å": 13.71, "film's_density_g/cm³": 4.75}, "charge": "−1", "hydrogen_is": "H on metal", "metals_about_the_vacant_site_in_the_perfect_film": "GaZn3", "atoms_within_4_Å_of_the_defect_or_described_below,_by_their_numbers_in_this_cell,_xyz_in_Å": "the vacant site: -0.24 -0.36 -0.84; H 167: 0.00 0.00 0.00; Ga 43: 0.92 0.80 -1.03; Zn 63: 0.23 -1.73 0.29; Zn 49: -0.45 -1.30 -2.74; O 139: 0.56 0.31 -2.77; O 108: -0.91 -2.47 -1.10; O 151: 2.65 0.57 -0.50; O 81: -0.46 2.32 1.44; O 94: -0.39 -2.02 2.04; O 80: -2.69 0.10 1.24; O 163: 0.83 2.59 -1.45; Zn 60: -1.71 -0.75 2.58; O 130: 2.14 -2.38 0.13; O 113: 1.18 -2.44 -2.93; Zn 69: -2.38 1.99 1.14; Ga 32: -0.02 3.46 -0.03; O 120: -1.95 3.08 -0.60; Ga 47: -3.88 -0.50 -0.04; In 19: 0.40 -3.93 -1.73; O 164: -1.82 -1.45 -4.04; In 16: 0.60 2.15 -3.71; O 144: -0.54 0.43 3.85; Ga 33: -0.23 2.15 3.27; Zn 58: -3.54 -2.63 -1.10", "about_this_form": ["A wider search in r²SCAN has since found a lower form at this site and charge.", "In r²SCAN this form's highest filled level lies over the conduction edge or within 0.3 eV of it, so in a larger cell the band may take its electrons.", "Its H is bonded as at charge +1, and metals nearby trap the two further electrons. Except in Ga-rich films with no In, such forms nearly always lie over their site's form at +1 in HSE06, even with the Fermi level at the conduction edge."], "nuclei": [{"nucleus": "²H of atom 167", "is": "an H on metal", "neighbours_(and_how_many_O_each_metal_has)": "Ga at 1.60 Å (3 O), Zn at 1.77 Å (3 O); nearest O at 2.76 and 2.77 Å", "C_Q_MHz": {"r²SCAN": 0.075, "LAK": 0.078, "HSE06": 0.076}, "η": {"r²SCAN": 0.3, "LAK": 0.3, "HSE06": 0.31}}, {"nucleus": "¹⁷O of atom 80", "is": "the most changed O within 4 Å", "neighbours_(and_how_many_O_each_metal_has)": "Ga at 1.84 Å (3 O), Zn at 1.87 Å (4 O), Zn at 1.92 Å (4 O)", "from_the_defect_Å": 2.97, "in_the_perfect_film": "Ga at 1.81 Å (4 O), Zn at 1.92 Å (4 O), Zn at 1.92 Å (4 O)", "moved_from_there_Å": 0.38, "in_the_perfect_film_in_r²SCAN": {"C_Q_MHz": 3.92, "η": 0.6}, "C_Q_MHz": {"r²SCAN": 4.98, "LAK": 4.56, "HSE06": 5.2}, "η": {"r²SCAN": 0.39, "LAK": 0.38, "HSE06": 0.39}}, {"nucleus": "⁷¹Ga of atom 43", "is": "the nearest metal to an H on metal", "neighbours": "O at 1.83, 1.84 and 1.84 Å; H at 1.60 Å; nearest metal Zn at 2.94 Å", "from_the_defect_Å": 1.6, "in_the_perfect_film": "O at 1.81, 1.84, 1.85 and 1.86 Å; nearest metal Zn at 2.70 Å", "moved_from_there_Å": 0.43, "in_the_perfect_film_in_r²SCAN": {"C_Q_MHz": 17.8, "η": 0.22}, "C_Q_MHz": {"r²SCAN": 15.3, "LAK": 15.4, "HSE06": 15.9}, "η": {"r²SCAN": 0.59, "LAK": 0.59, "HSE06": 0.61}}, {"nucleus": "⁷¹Ga of atom 47", "is": "a metal with a share of the trapped electrons", "neighbours": "O at 1.84, 1.93 and 1.95 Å; nearest metal Zn at 2.40 Å", "from_the_defect_Å": 3.74, "in_the_perfect_film": "O at 1.81, 1.83, 1.85 and 1.93 Å; nearest metal Zn at 2.92 Å", "moved_from_there_Å": 1.79, "s_electrons_gained_in_r²SCAN": 0.11, "in_the_perfect_film_in_r²SCAN": {"C_Q_MHz": 26.8, "η": 0.3}, "C_Q_MHz": {"r²SCAN": 29.5, "LAK": 29.6, "HSE06": 30.9}, "η": {"r²SCAN": 0.73, "LAK": 0.75, "HSE06": 0.77}}, {"nucleus": "⁶⁷Zn of atom 58", "is": "a metal with a share of the trapped electrons", "neighbours": "O at 1.96 and 1.97 Å; nearest metal Ga at 2.40 Å", "from_the_defect_Å": 4.02, "in_the_perfect_film": "O at 1.86, 1.87 and 1.96 Å; nearest metal In at 3.34 Å", "moved_from_there_Å": 1.21, "s_electrons_gained_in_r²SCAN": 0.07, "in_the_perfect_film_in_r²SCAN": {"C_Q_MHz": 49.5, "η": 0.45}, "C_Q_MHz": {"r²SCAN": 34.1, "LAK": 34.5, "HSE06": 35.6}, "η": {"r²SCAN": 0.6, "LAK": 0.59, "HSE06": 0.65}}], "other_atoms_within_4_Å": {"columns": "the atom (and its neighbours), its distance from the defect in Å, C_Q in MHz in the perfect film in r²SCAN, the same here in r²SCAN, LAK and HSE06, and η here in r²SCAN", "rows": ["Zn 63 (3 O and 1 H, was 4 O) 1.77 -16.5 -20.1 -20.0 -20.7 0.87", "Zn 49 (4 O) 2.13 -20.5 23.1 23.7 23.5 0.42", "O 139 (InGaZn) 2.19 3.20 4.87 4.43 5.08 0.73", "O 108 (InZn2) 2.23 5.25 -2.94 -2.88 -3.12 0.80", "O 151 (InGa2) 2.76 4.04 4.51 4.07 4.74 0.04", "O 81 (Ga2Zn) 2.77 5.17 -4.92 -4.64 -5.10 0.56", "O 94 (InZn2) 2.90 5.52 4.90 4.41 5.12 0.69", "O 163 (InGa2) 3.09 4.19 4.54 4.19 4.75 0.38", "Zn 60 (4 O) 3.18 23.1 27.9 28.4 28.5 0.45", "O 130 (InGaZn) 3.20 5.52 5.34 4.90 5.56 0.22", "O 113 (InGaZn) 3.27 4.28 -3.28 -3.07 -3.40 0.89", "Zn 69 (4 O) 3.30 -18.5 26.9 27.1 27.4 0.17", "Ga 32 (5 O) 3.46 -8.2 -9.6 -9.6 -10.2 0.62", "O 120 (InGa2Zn, was Ga2Zn) 3.69 3.90 -3.48 -3.26 -3.60 0.78", "In 19 (4 O) 3.74 170 -179 -178 -193 0.47", "O 164 (In2Zn) 3.74 5.42 5.26 4.79 5.51 0.73", "In 16 (5 O) 3.90 -310 -267 -263 -283 0.64", "O 144 (Ga2Zn) 3.91 -4.66 -4.12 -3.90 -4.27 0.77", "Ga 33 (4 O) 3.92 15.0 14.2 14.1 14.7 0.53"]}, "run_times": ["r²SCAN ground state, with core levels and field gradients, in VASP, 2 runs (168 atoms): 566 to 816 s each on 16 vCPUs (AMD EPYC, Intel Xeon).", "LAK ground state, with core levels and field gradients, in VASP (168 atoms): 893 s on 16 vCPUs (Intel Xeon).", "HSE06 ground state, with core levels and field gradients, in VASP (168 atoms): 2,943 s on 16 vCPUs (Intel Xeon)."]}